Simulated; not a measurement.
{"fragment": "cyclo[C(CH2CH3)(SiI2)CHCHCHCH]", "formula": "SiC7H9I2", "face": "NiSi(111)", "about": "Part of a network of reactions for the thermal atomic layer deposition of NiSi on itself. The slab was cut from the crystal at rev-vdW-DF2's lattice (a = 5.156, b = 3.364, c = 5.600 Å), and is 8.2 Å thick, with its lowest 57% of atoms held and Ni and Si outermost. In rev-vdW-DF2 it had the lowest surface energy, by only 1 to 3%, of 39 endings of 9 low-index faces that aren't polar, each in its smallest cell, at chemical potentials midway between those of the film's equilibria with its two neighbouring solids. In rev-vdW-DF2's tests of this slab with Cl, CO and an adatom, a finer k-mesh than the energies' moved an energy of adsorption by up to 0.01 eV (0.8%), a wider cell (where the site was the same) by 0.009 eV (0.7%), and more held layers by 0.03 eV (2.3%), where the percentages are of those energies' mean size.", "method": "Plane-wave PAW DFT. rev-vdW-DF2 made the structures and vibrations, from starts that learned potentials proposed, and r²SCAN+rVV10, optB88-vdW and RPBE are single points on those structures. optB88-vdW is close kin to rev-vdW-DF2, so their agreement shows little, and RPBE has no dispersion, so it binds large fragments too weakly. A star marks what is adsorbed. Each fragment is alone in its cell on a clean face, where a film that grows is crowded and rough. Energies are electronic, with no zero-point energy unless they say so. The slab is Ni56Si64, with its lowest 68 atoms held, in a cell of 1.54 nm² by 27.5 Å, with a dipole correction. Its k-mesh is 2×2 shifted for structures and 3×3 shifted for energies, which are extrapolated from a Gaussian smearing of 0.2 eV. Each energy had a search for lower electronic states. rev-vdW-DF2's also tested for a magnet, and the other methods have spin only where it found one. Free molecules and solids were relaxed in rev-vdW-DF2 too, in cells and meshes of their own, and each method has one cutoff for them and the slab. Atoms count as bonded within 1.22 times the sum of their covalent radii plus 0.1 Å, and hollows of different stacking aren't told apart. Wavenumbers are with the slab held still, so by the reduced mass the stretch of a bond to one of its atoms is too low, by up to about half where that atom is much the lighter.", "search": "The learned potential PET-MAD relaxed 112 starts, which were made by docking it at random sites. It then tried 96 changes to the lowest. Another learned potential relaxed 144 more starts. DFT relaxed 4 of the proposed structures.", "known_errors": ["Against 9 binding energies of H, O and small molecules on Ru, Rh and Ir, derived from measurements, the mean absolute error was 0.33 eV (29% of the mean size) in rev-vdW-DF2, 0.49 (43%) in r²SCAN+rVV10, 0.33 (29%) in optB88-vdW and 0.29 (25%) in RPBE. In rev-vdW-DF2, all of them were too strong. RPBE's error is mostly that of NH₃ and two alkanes, which it binds too weakly or not at all. In rev-vdW-DF2, 7 differences between them of over 0.2 eV (0.61 on average) were 25% off, and 100% had the right sign. So rev-vdW-DF2 missed our pass mark (0.2 eV and 25%, with differences under 50% off and 85% right in sign). Trends between faces are barely tested. No measured case had a halogen, a precursor or a large ligand, or was on Mo or a compound.", "A random 75 early fragments were searched again, about three times as hard and from another seed. In rev-vdW-DF2 that found a state over 0.1 eV lower (3% of a mean formation energy) in 6 of them, by at most 0.8 eV. The larger ones among them had had about 50 to 65 starts on PET-MAD, where later ones have 112."], "first_starts_that_became_something_else_on_PET-MAD": {"cyclo[C(CH2CH3)(SiI)CHCHCHCH]* + I*": 23, "cyclo[C(CH2CH3)CH(SiI2)CHCHCH]*": 5, "cyclo[C(CH2CH3)(Si)CHCHCHCH]* + 2 I*": 5, "[CH3][CH2][C]12[CH][CH][CH][CH]1[Si]2[I]* + I*": 5, "others": 7}, "formation_energy_eV": {"reaction": "7 CH4(g) + SiH4(g) + 2 HI(g) → cyclo[C(CH2CH3)(SiI2)CHCHCHCH]* + 12.5 H2(g)", "rev-vdW-DF2": 2.96, "r²SCAN+rVV10": 3.59, "optB88-vdW": 2.96, "RPBE": 6.41, "range": "3.45 eV, 87% of their mean size (0.63 eV without RPBE)", "signs": "agree"}, "in_rev-vdW-DF2": {"bonded": "Si to 1 Ni; I to 1 Si; C to 1 Si (×4)", "bonds_to_the_slab_Å": {"Si9–Ni(s)": [2.19], "I11–Si(s)": [2.74], "C12–Si(s)": [2.02], "C14–Si(s)": [1.91], "C16–Si(s)": [2.0], "C18–Si(s)": [1.99]}, "own_bonds_Å": {"C1–C5": 1.53, "C5–C8": 1.54, "C8–Si9": 1.92, "Si9–I10": 2.5, "Si9–I11": 2.7, "C8–C12": 1.56, "C12–C14": 1.56, "C14–C16": 1.58, "C8–C18": 1.55, "C16–C18": 1.53}, "bader_charge_e": -2.16, "bader_charges_e": {"C1": 0.03, "C5": 0.05, "C8": -0.6, "Si9": 1.44, "I10": -0.48, "I11": -0.37, "C12": -0.55, "C14": -0.62, "C16": -0.54, "C18": -0.54}, "work_function_eV": {"clean": 4.92, "with_it": 4.45}, "d_band_centre_of_the_bonded_atoms_when_clean_eV": -2.01, "largest_move_of_a_slab_atom_Å": 0.65, "poses_and_their_eV_above_it_on_the_structures_mesh": [["Si to 1 Ni; I to 1 Si; C to 1 Si (×4)", 0.0], ["Si to 1 Ni; I to 1 Si; C to 1 Si (×2)", 0.03], ["Si to 1 Si; I to 1 Si; C to 1 Si (×3); C to 1 Ni", 0.19], ["Si to 1 Ni; C to 1 Si (×3)", 0.27]], "structure_Å": "C1 0.00 0.00 4.81; H2 0.93 0.44 4.42; H3 0.19 -0.32 5.84; H4 -0.76 0.79 4.85; C5 -0.47 -1.18 3.97; H6 0.25 -2.02 4.09; H7 -1.43 -1.55 4.35; C8 -0.62 -0.94 2.45; Si9 -1.98 0.31 1.92; I10 -3.97 0.05 3.42; I11 -1.10 2.79 2.51; C12 -0.97 -2.27 1.73; H13 -1.70 -2.87 2.31; C14 0.41 -2.99 1.64; H15 0.54 -3.71 2.46; C16 1.51 -1.87 1.73; H17 2.11 -1.99 2.65; C18 0.69 -0.58 1.72; H19 1.23 0.28 2.17; Ni(s) -2.05 0.29 -0.27; Si(s) -0.71 2.14 -0.12; Si(s) -1.83 -1.97 -0.07; Si(s) 0.52 -3.92 -0.03; Si(s) 2.73 -1.97 0.15; Si(s) 0.42 -0.16 -0.20"}, "run_times": ["a search for a fragment's poses with the learned potential PET-MAD (139 atoms): 1,223 s on 16 vCPUs (AMD EPYC).", "relaxations with a learned potential, and not DFT (139 atoms): 36 s on one shared H100.", "rev-vdW-DF2 relaxation of a slab, 5 runs (120 to 139 atoms): 55 to 417 s each on 16 vCPUs (AMD EPYC, Intel Xeon).", "rev-vdW-DF2 single point on a slab, with a search for lower electronic states, 4 runs (120 to 139 atoms): 36 to 1,752 s each on 16 vCPUs (AMD EPYC).", "r²SCAN+rVV10 single point on a slab, with a search for lower electronic states, 2 runs (120 to 139 atoms): 214 to 318 s each on 16 vCPUs (AMD EPYC).", "optB88-vdW single point on a slab, with a search for lower electronic states, 2 runs (120 to 139 atoms): 69 to 391 s each on 16 vCPUs (AMD EPYC, Intel Xeon).", "RPBE single point on a slab, with a search for lower electronic states, 2 runs (120 to 139 atoms): 54 to 160 s each on 16 vCPUs (AMD EPYC, Intel Xeon).", "rev-vdW-DF2 force constants of an adsorbate by finite differences in the DFT code, 4 runs (139 atoms): 852 to 1,832 s each on 16 vCPUs (AMD EPYC, Intel Xeon)."]}